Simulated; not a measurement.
{"property": "XPS core-level shifts at a defect", "host": "monoclinic HfO₂", "formula": "HfO2", "space_group": "P2_1/c", "defect": "F on a site of O next to Si on a site of Hf", "symbol": "F_O–Si_Hf(+1)", "charge": 1, "series": ["Core-level shifts of Si in monoclinic HfO₂", "Core-level shifts of F in monoclinic HfO₂", "Core-level shifts of the host's atoms around a guest on a site of O next to Si on a site of Hf in monoclinic HfO₂"], "method": "Every value is calculated by DFT, and not measured, in the plane-wave PAW program VASP 6.6.1. The cell has 144 sites, on a lattice from r²SCAN in our DFT code, with one mean-value k-point, a cutoff of 410 eV and the PAW files F, Hf_sv_GW, O and Si_GW. The start is the lowest state of this charge in an earlier search of many sites, shapes and spins, in r²SCAN and HSE06. Its relaxation is in the meta-GGA r²SCAN, as a closed shell. That state's bonds, charges and core levels are used to choose at most three atoms, within 5.5 Å of the defect. On that structure, r²SCAN, the screened hybrid HSE06 and the GGA PBEsol give each one's binding energy as the difference of two total energies (ΔSCF), without and with a whole core hole. Its electron leaves the cell, the valence electrons relax, and the atoms and the other core electrons are held. The hole has no spin, and there is no spin–orbit coupling. Such an energy holds a constant of the PAW file, so only its shift is given, from a reference in the same supercell. Our own code aligns each cell with the perfect one by its far atoms' core levels, and takes out the potential of a charged defect's images, as Kumagai and Oba's point charges (Phys. Rev. B 89, 195205) in the crystal's calculated static permittivity. Bader charges are from critic2, with the smooth valence density summed in the whole density's basins, so they can differ from all-electron ones. The warm-ups start from neutral atoms' density, which in a charged cell draws a harmless warning from VASP's mixer (BRMIX).", "definitions": "A positive shift is to a higher binding energy. It's that between two peaks of one sample, with one Fermi level, in the limit of few defects. A defect that moves the Fermi level also moves all the peaks together, which isn't counted. A charged defect's own potential is counted, with no screening by free carriers or by a nearby defect of the other sign. The initial-state part is from the Kohn–Sham core level in the ground state, and the screening part is the rest, which is negative where the electrons screen the hole better than at the reference. The final state is the one that an SCF with a closed shell reached, and there are no satellites, widths or intensities. Few atoms lie beside a dilute defect, so a shift doesn't show that its peak could be seen. A small v is a vacancy.", "lab_check": "This method missed its lab check, whose mark was a mean miss of 25%. On 36 shifts of a host's atom with one or two known bonds changed, r²SCAN's mean miss was 0.63 eV, or 56% of the measured shifts' mean size (59% in HSE06 and 52% in PBEsol). Of the 34 that were measured at 0.3 eV or more, it gave 33 the right sign and 1 almost no shift, but it gave the smaller shift of Si–H in silicon the wrong sign. All are lines of O, C, Si, Ge or As, so no metal's line was checked, and none was measured at a lone defect in a bulk crystal. They are of the same bond at a surface, at an interface or in a film, where its strain, screening and charge differ. Our shift was too large in 13 of the 14 where our defect was charged (mostly O–H), and too small in 15 of the 22 where it was neutral. On 6 shifts between two forms of a guest, mostly in heavily doped or implanted samples, r²SCAN's mean miss was 2.55 eV (89%), with every sign right. Most of that miss is from two shifts in SiO₂ between forms of opposite charge, which it made about 2.5 times too large.", "known_error": "In our tests in r²SCAN, a cell about twice as large moved 35 shifts at 16 charged defects by a mean 0.02 eV (1.5% of their mean size) and at most 0.08, and 12 shifts at 6 neutral ones by a mean 0.04 eV (6%) and at most 0.15, at a deep defect in silicon. A cutoff of 600 eV with harder PAW files for the light elements moved 20 shifts by a mean 0.01 eV (0.7%). Like atoms' core levels in the perfect cells differ by up to 0.04 eV, and mostly by under 0.01, so a shift of under 0.1 eV means little. Searching 61 defects again, with three times the random moves, found a lower state at 7 of their 183 stable charges (4%).", "notes": ["In our tests on a few gas molecules, the frozen core of this PAW file for Si made Si 2p shifts about 10% larger than all-electron ΔSCF's in PySCF with bonds to F or Cl, and about 20% with bonds to O.", "In our tests on a few gas molecules, this PAW file for Hf, with its frozen core, made Hf 4f shifts from the HfO₂ molecule's line about 0.3 eV (19%) larger than all-electron ΔSCF's in PySCF."], "lines": [{"line": "Si 2p", "atom": "Si1", "which": "the defect's own Si", "neighbours_in_r²SCAN": "5 O at 1.71 to 1.84 Å", "Bader_charge_in_r²SCAN_e": 3.17, "against": "the line of Si_Hf(0) in the same crystal", "shift_eV": {"r²SCAN": 0.45, "HSE06": 0.45, "PBEsol": 0.42}, "agreement_between_methods": "The three methods agree on the sign. They span 0.03 eV, or 7% of their mean size.", "parts_in_r²SCAN_eV": {"initial_state": 0.6, "screening": -0.15}, "alignment_and_images_included_in_r²SCAN_eV": 0.17, "reference_sites_in_r²SCAN": [{"neighbours": "4 O at 1.64 to 1.73 Å", "Bader_charge_e": 3.15}]}, {"line": "F 1s", "atom": "F2", "which": "the defect's own F", "neighbours_in_r²SCAN": "2 Hf at 2.12 to 2.22 Å, 3 O at 2.54 to 2.75 Å and 1 Si at 2.57 Å", "Bader_charge_in_r²SCAN_e": -0.79, "against": "the line of F_O(+1) in the same crystal", "shift_eV": {"r²SCAN": -1.1, "HSE06": -1.12, "PBEsol": -1.06}, "agreement_between_methods": "The three methods agree on the sign. They span 0.06 eV, or 5% of their mean size.", "parts_in_r²SCAN_eV": {"initial_state": -0.98, "screening": -0.12}, "alignment_and_images_included_in_r²SCAN_eV": -0.08, "reference_sites_in_r²SCAN": [{"neighbours": "3 Hf at 2.15 to 2.28 Å and 6 O at 2.48 to 2.77 Å", "Bader_charge_e": -0.79}]}, {"line": "Hf 4f", "atom": "Hf8", "which": "the Hf whose bonds the defect changes most, or one of several such, which is on or near a site of its own, 2.1 Å from the nearest part of the defect", "neighbours_in_r²SCAN": "6 O at 2.03 to 2.22 Å and 1 F at 2.12 Å", "Bader_charge_in_r²SCAN_e": 2.67, "against": "the line of Hf in the perfect crystal", "shift_eV": {"r²SCAN": 0.41, "HSE06": 0.43, "PBEsol": 0.4}, "agreement_between_methods": "The three methods agree on the sign. They span 0.03 eV, or 7% of their mean size.", "parts_in_r²SCAN_eV": {"initial_state": 0.37, "screening": 0.04}, "alignment_and_images_included_in_r²SCAN_eV": 0.1, "reference_sites_in_r²SCAN": [{"neighbours": "7 O at 2.04 to 2.25 Å", "Bader_charge_e": 2.65}]}], "structure_in_r²SCAN": {"shape": "One Si lies 0.61 Å from a 7-fold site of Hf, with 5 O at 1.71 to 1.84 Å. One F lies on a 3-fold site of O, with 2 Hf at 2.12 to 2.22 Å, 3 O at 2.54 to 2.75 Å and 1 Si at 2.57 Å. Those two atoms are 2.57 Å apart. The site of O that holds F is of kind 2 of 2, which has 3 Hf at 2.04 to 2.14 Å in the perfect crystal.", "largest_force_eV_per_Å": 0.03, "triplet_above_the_closed_shell_at_this_structure_and_k_point_eV": 4.7, "nearest_and_most_shifted_atoms": {"columns": "atom, x, y and z (Å from the defect's middle), Bader charge (e), and initial-state shift (eV; F 1s, Hf 4f, O 1s and Si 2p) from its own site in the perfect crystal, or for one of the defect's own atoms from its reference", "rows": ["Si1 -0.626 -0.960 0.583 +3.17 +0.60", "F2 0.626 0.960 -0.583 -0.79 -0.98", "O3 -1.545 -2.119 1.444 -1.48 +0.72", "O4 0.957 -1.652 0.455 -1.45 +0.44", "O5 -1.232 -1.682 -0.940 -1.46 +0.23", "O6 0.125 -0.035 1.927 -1.41 +0.55", "O7 -1.930 0.306 0.896 -1.46 +0.26", "Hf8 2.411 2.074 -0.296 +2.67 +0.37", "Hf9 -0.132 1.639 -2.552 +2.66 +0.06", "O10 1.600 2.710 -2.143 -1.30 +0.12", "O11 -1.749 0.726 -1.730 -1.27 -0.53", "O12 1.078 0.134 -3.192 -1.29 +0.12", "O13 1.171 3.508 0.438 -1.29 +0.21", "O14 2.964 0.565 1.099 -1.35 +0.23", "O15 -1.161 3.191 -1.285 -1.34 +0.06", "O16 3.423 0.503 -1.494 -1.35 +0.19", "Hf17 -0.943 1.560 2.700 +2.65 +0.31", "Hf18 2.300 -3.120 -0.294 +2.66 +0.32", "O19 3.392 -2.089 1.317 -1.35 +0.40"]}, "references": {"F_O(+1)": "One F lies on a 3-fold site of O, with 3 Hf at 2.15 to 2.28 Å and 6 O at 2.48 to 2.77 Å. The site of O that holds F is of kind 2 of 2, which has 3 Hf at 2.04 to 2.14 Å in the perfect crystal.", "Si_Hf(0)": "One Si lies 0.52 Å from a 7-fold site of Hf, with 4 O at 1.64 to 1.73 Å."}, "primitive_cell_Å": ["5.1136 0.0000 -0.0068", "0.0000 5.1816 0.0000", "-0.8647 0.0000 5.2237"], "supercell_matrix": [[-1, 2, -1], [1, 2, 1], [2, -1, -1]], "nearest_image_Å": 12.4}, "run_times": ["r²SCAN relaxation in VASP, with core levels and a triplet's single point, 2 runs (144 atoms): 533 to 807 s each on 16 vCPUs (Intel Xeon).", "r²SCAN relaxation of the perfect cell in VASP, with core levels and Bader charges (144 atoms): 341 s on 16 vCPUs (AMD EPYC).", "r²SCAN relaxation in VASP, with core levels, a triplet's single point and Bader charges (144 atoms): 707 s on 16 vCPUs (AMD EPYC).", "r²SCAN single point in VASP, and its Bader charges in critic2, 4 runs (144 atoms): 196 to 468 s each on 16 vCPUs (AMD EPYC, Intel Xeon).", "r²SCAN single points without a core hole and with each, in VASP, from a semilocal warm-up, 5 runs (144 atoms): 379 to 956 s each on 16 vCPUs (AMD EPYC, Intel Xeon).", "HSE06 single point without a core hole, in VASP, from a semilocal warm-up, 4 runs (144 atoms): 1,024 to 2,164 s each on 16 vCPUs (AMD EPYC, Intel Xeon).", "HSE06 single point with a core hole, in VASP, from a semilocal warm-up, 8 runs (144 atoms): 1,254 to 2,163 s each on 16 vCPUs (AMD EPYC, Intel Xeon).", "PBEsol single points without a core hole and with each, in VASP, from a semilocal warm-up, 5 runs (144 atoms): 199 to 549 s each on 16 vCPUs (AMD EPYC).", "PBEsol single point without a core hole, in VASP, from a semilocal warm-up (144 atoms): 222 s on 16 vCPUs (AMD EPYC)."]}